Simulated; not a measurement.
{"formula": "Sc3CrMn8", "space_group": "P1", "property": "plasma frequency and Fermi velocity", "method": {"name": "r²SCAN", "program": "The DFT code and BoltzTraP2 26.3.1", "known_error": "In our tests on 28 metals, its plasma frequencies missed the measured ones by 13% in the median and were mostly too high, most of all in the magnets Fe and FeSn, at 1.7 and 2.6 times the measured."}, "notes": ["BoltzTraP2 interpolated the bands from 724 irreducible k-points. The sums over the Fermi surface are at 300 K, without spin–orbit coupling. The plasma frequency is Drude's, unscreened. All electrons are taken to have one mean free path λ, which isn't calculated. Correlations that make electrons heavier are left out.", "These are the figures of the magnetic order that is given, and can change much with that order.", "The remaining notes are on the crystal's structure and ground state.", "r²SCAN puts the magnetic metals Cr, Fe and Co too low in energy beside many of their compounds, so one that has been made can seem unstable, most of all where that element is among its competing phases.", "A non-collinear magnetic order, of which none was calculated, may be lower.", "r²SCAN can give a metal moments that are too large, or that the real one lacks, and can choose the wrong order.", "r²SCAN's large moments on Mn made several metals' volumes over 5% too large in our tests."], "structure": {"cell": {"a": 5.2, "b": 5.221, "c": 9.002, "alpha": 89.89, "beta": 73.26, "gamma": 60.46}, "sites": [["Sc", "1a", 0, 0, 0], ["Sc", "1a", 0.0102, 0.4885, 0.4849], ["Sc", "1a", 0.252, 0.868, 0.6202], ["Cr", "1a", 0.2743, 0.3792, 0.1075], ["Mn", "1a", 0.1213, 0.9122, 0.3088], ["Mn", "1a", 0.1285, 0.4257, 0.8103], ["Mn", "1a", 0.6056, 0.9566, 0.296], ["Mn", "1a", 0.6091, 0.9313, 0.812], ["Mn", "1a", 0.6199, 0.4374, 0.3088], ["Mn", "1a", 0.6243, 0.4386, 0.802], ["Mn", "1a", 0.6456, 0.1754, 0.5564], ["Mn", "1a", 0.6549, 0.6747, 0.0581]], "relaxed_in": "r²SCAN", "starting_structure": "a calculated one from the Alexandria database"}, "values": {"plasma_frequency_eV": 0.9, "rms_fermi_velocity_1e5_m_per_s": 0.87, "resistivity_times_mean_free_path_1e-16_ohm_m2": 56.9, "lowest_plasma_frequency_eV": 0.82, "highest_plasma_frequency_eV": 0.99, "resistivity_times_mean_free_path_along_best_axis_1e-16_ohm_m2": 47.2, "resistivity_times_mean_free_path_along_worst_axis_1e-16_ohm_m2": 67.2}, "ground_state": {"method": "r²SCAN", "program": "dft", "energy_above_hull_meV_per_atom": 58, "magnetic_order": "antiferromagnetic"}, "notes_on_the_results": {"notes": ["The plasma frequency is 0.99 eV at 24° from [1−10], 0.88 at 32° from the normal to the bc plane and 0.82 at 8° from [011], with a root mean square of 0.90. On their own k-mesh, these sums have 0.68 states per eV and atom at the Fermi level.", "The resistivity times λ is 47.2 × 10⁻¹⁶ Ω m² at 21° from [1−10], 59.9 at 34° from the normal to the bc plane and 67.2 at 4° from [011], with a harmonic mean of 56.9.", "The remaining notes are on the crystal's structure and ground state.", "The crystal's relaxation began in space group R3m with 12 atoms in the primitive cell, and didn't keep that symmetry."]}, "run_times": {"this_property": ["r²SCAN single point with band energies, 9 runs (24 atoms, 240 k-points, spin-polarised): from 2.6 min (bands at 160 k-points) to 7.3 min (bands at 91 k-points) on 16 vCPUs, summing to 39 min.", "BoltzTraP2, band interpolation and Boltzmann transport, 3 runs (24 atoms, 24 bands): from 5 s (91 irreducible k-points) to 9 s (724 irreducible k-points) on 4 vCPUs (AMD EPYC), summing to 19 s.", "Together these used 10 vCPU-hours."]}}